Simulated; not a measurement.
{"formula": "Bi2O2(SeO3)", "space_group": "Aem2", "property": "lattice thermal conductivity", "of": {"temperature_K": 300}, "method": {"name": "the phonons' Boltzmann equation with three-phonon, four-phonon and isotope scattering, and wave-like tunnelling between branches, on forces from r²SCAN+rVV10", "program": "The DFT code, phono3py 4.13 and FourPhonon 1.3, with our own scripts for the force constants", "known_error": "In our tests near 300 K, some in PBEsol, crystals that were too anharmonic for this method or had imaginary modes came out at 0.3 to 4 times the measured value."}, "notes": ["Wavevectors q are in the reciprocal axes of the conventional cell.", "The vibrations are calculated without spin–orbit coupling, which can shift them with such heavy atoms.", "The remaining notes are on the crystal's structure and ground state.", "Without spin–orbit coupling, a wide gap in r²SCAN+rVV10 of an oxide of Bi is typically within about 10% of the measured edge of absorption.", "With spin–orbit coupling a gap in r²SCAN+rVV10 is usually too narrow, so it needn't be nearer the real one than the gap without."], "caution": "Some of these results are doubtful; see the notes after them.", "structure": {"cell": {"a": 11.324, "b": 16.244, "c": 5.475}, "sites": [["Bi", "4c", 0.1193, 0.25, 0], ["Bi", "4c", 0.379, 0.25, 0.4682], ["Bi", "8d", 0.1113, 0.0851, 0.4653], ["Se", "8d", 0.3599, 0.0852, 0.9533], ["O", "4a", 0, 0, 0.2499], ["O", "4c", 0.2045, 0.25, 0.3635], ["O", "8d", 0.0109, 0.1625, 0.1958], ["O", "8d", 0.2301, 0.0548, 0.0796], ["O", "8d", 0.3029, 0.1565, 0.7525], ["O", "8d", 0.4221, 0.1452, 0.1732]], "relaxed_in": "r²SCAN+rVV10", "starting_structure": "a measured one from the Crystallography Open Database"}, "values": {"conductivity_W_per_m_K": null}, "ground_state": {"method": "r²SCAN+rVV10", "program": "dft", "energy_above_hull_meV_per_atom": 0, "magnetic_order": "none"}, "notes_on_the_results": {"notes": ["The conductivity isn't settled, since at 300 K the calculated widths of its phonons are on average 12.2% of their frequencies, and we trust this perturbation theory only up to 8%. Without four-phonon scattering, whose calculated rates are unsure once they are so high, the mean width would be 6.3%. The fitted force constants give no imaginary phonon.", "Much of the heat would pass by tunnelling between modes, which this method overestimates in a crystal of weakly bound layers, chains or molecules. The solution itself came to 0.63 W/(m K), as a mean over directions. That and the figures below may be far off, and count as no values. In our tests, crystals that were too anharmonic mostly came out at 0.4 to 0.9 times their measured conductivities, but CuI at 4 times. The force constants were fitted to the forces in 70 randomly displaced supercells, with Born charges found by perturbation theory with r²SCAN.", "By direction, the solution came to 0.43 W/(m K) along a, 0.71 along b and 0.75 along c. The lowest isn't settled, since much of it is tunnelling between modes, which this method overestimates across weakly bound layers or chains.", "The heat capacity is 2.15 MJ/(m³ K). In displacements as large as classical thermal motion's, the cubic forces are 15% of the harmonic ones. The strongest bonds set that figure, which says little of a loosely held atom. Over all the modes, most of which carry little heat, the phonons' widths are on average 12.2% of their frequencies, and would be 6.3% without four-phonon scattering. Four-phonon collisions make 34% of the scattering of those that carry the heat.", "Half of the heat is carried by phonons below 69 cm⁻¹, and nine tenths below 511, in a spectrum that reaches 816. Half is carried by free paths of over 0.64 nm, in modes that hold 3.1% of the heat capacity. Half is carried by phonons that are faster than 1.6 km/s, and half by those that live longer than 0.60 ps. These medians follow whichever modes still carry the heat, so more scattering can raise them.", "By frequency, in steps of 100 cm⁻¹ from zero, the shares of the heat are 53, 8, 10, 8, 10, 5 and 3%, with 3% above 700. By branch, counted from the lowest at each wavevector, the first 6 carry 4, 22, 10, 9, 2 and 1%, and the other 90 together 53%.", "These are the 8 modes with the largest shares of the heat on this mesh of 162 wavevectors, each with its number of equivalent wavevectors, its frequency, speed and lifetime, and their joint share: branch 2 at q = (0, 1/3, 0), ×2, 15 cm⁻¹, 2.1 km/s, 22 ps, 7.8%; branch 3 at q = (0, 1/3, 0), ×2, 23 cm⁻¹, 2.9 km/s, 7.4 ps, 5.1%; branch 4 at q = (0, 0, 1/9), ×2, 25 cm⁻¹, 3.5 km/s, 3.5 ps, 3.3%; branch 2 at q = (1/3, 0, 1/9), ×4, 22 cm⁻¹, 1.6 km/s, 4.5 ps, 2.3%; branch 2 at q = (1/3, 1/3, 0), ×4, 22 cm⁻¹, 1.6 km/s, 3.8 ps, 2.0%; branch 2 at q = (0, 1/3, 1/9), ×4, 19 cm⁻¹, 1.7 km/s, 4.2 ps, 1.8%; branch 1 at q = (0, 1/3, 0), ×2, 11 cm⁻¹, 1.5 km/s, 8.8 ps, 1.5%; branch 2 at q = (0, 0, 1/9), ×2, 12 cm⁻¹, 1.8 km/s, 5.8 ps, 1.4%. The modes nearest Γ also stand for the longer waves that the mesh misses, so their shares, and those of the lowest frequencies, depend on the mesh. The four-phonon rates are sampled at random, so the lifetime and share of a mode that is scattered mostly that way can be far off.", "It would be 28% higher without four-phonon scattering, the same with one isotope of each element, and the same by relaxation times. Tunnelling between modes gives 69% of it, or 0.44 W/(m K), which is left out of the shares of the heat above. Tunnelling isn't calculated again for any figure in grains, with one isotope or without four-phonon scattering. Our own correction for the longest sound waves, which phono3py's mesh samples poorly, gives 3% of the conductivity. In grains of 100 nm, whose walls scatter every phonon, it is 0.62 W/(m K), or 98% as much.", "At 300 K its phonons are strongly damped. Heat then also shifts their frequencies, which is left out, and can change the value by a third or more.", "In its harmonic spectrum, by frozen waves, a mode at Γ or on the zone's boundary is too soft, beside the calculation's noise, to be sure of its frequency or that it's real.", "The remaining notes are on the crystal's structure and ground state.", "The ground state's band edges weren't searched for again with spin–orbit coupling, so its gap with that may be too wide."]}, "run_times": {"this_property": ["Drawing of randomly displaced supercells: 4 s on 4 vCPUs (Intel Xeon).", "r²SCAN+rVV10 single point, 74 runs: from 13 s (96 atoms, 3 k-points) to 67 s (160 atoms, 6 k-points) on 16 vCPUs (AMD EPYC), summing to 38 min.", "r²SCAN DFPT permittivity and Born charges with their ground state (32 atoms, 24 k-points, further k-points of its own for the field's response): 42 s on 16 vCPUs (AMD EPYC).", "phono3py and FourPhonon, phonon Boltzmann transport with three-phonon scattering and randomly sampled four-phonon processes, after a fit of force constants to given forces (32 atoms, 162 three-phonon q-points): 9.0 min on 16 vCPUs (Intel Xeon).", "Together these used 13 vCPU-hours."]}}